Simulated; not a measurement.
{"formula": "RbAg2PSe2S2", "space_group": "C2", "property": "orbital make-up of the electronic states", "method": {"name": "r²SCAN+rVV10, with Löwdin's projections of the states", "program": "our DFT code", "known_error": "In our tests on 61 crystals, our DFT code and VASP agreed within 0.05 eV on a centre and 1 point on a share nine times in ten, but another choice of orbitals often changes a share by 10 to 60% of itself, and typically moves a centre by 0.1 eV, or by 0.3 for an early metal's d and 0.7 for a metal's p."}, "notes": ["Our DFT code projects the states on free atoms' orbitals, made orthogonal by Löwdin's method, and our own script averages over energy, so counts and shares are approximate.", "A shell's centre is the mean energy of the middle 80% of its filled states, over all its element's atoms, and its marks are the means around their 10% and 90% points. Its count includes its share of the bonds, so a formally empty shell has one too.", "Energies are from the valence-band top, and states are counted down to −12 eV, or −17 for Rb 4p, P 3p, Se 4p and S 3p. A shell may have gaps between its marks, so its centre is a mean and needn't be a level. Weight in a distant band can pull a mark far out, and the centre too.", "The shares of the highest filled and the lowest empty state are means over any states that are degenerate with them. Those within 0.3 eV can differ, since a flatter band nearby can outweigh that state.", "These states are calculated without spin–orbit coupling, which would split Rb 4p and Se 4p.", "The remaining notes are on the crystal's structure and ground state.", "r²SCAN+rVV10 puts Cu's and Ag's filled d levels too high, so such a compound's gap is typically 0.6 to 1.1 eV too narrow, and can close."], "caution": "Some of these results are doubtful; see the notes after them.", "values": {"filled_shells": {"Rb 4p": {"electrons_per_atom": 6.0, "centre_eV": -11.07, "lower_mark_eV": -11.1, "upper_mark_eV": -10.9}, "Ag 4d": {"electrons_per_atom": 9.8, "centre_eV": -3.95, "lower_mark_eV": -5.0, "upper_mark_eV": -2.5}, "P 3p": {"electrons_per_atom": 2.9, "centre_eV": null, "lower_mark_eV": null, "upper_mark_eV": -4.2}, "Se 4p": {"electrons_per_atom": 4.6, "centre_eV": -3.09, "lower_mark_eV": -6.5, "upper_mark_eV": -1.1}, "S 3p": {"electrons_per_atom": 4.7, "centre_eV": -3.66, "lower_mark_eV": -7.0, "upper_mark_eV": -1.4}}, "shares_within_0.3_eV_of_the_valence_band_top_percent": {"Se 4p": 51, "Ag 4d": 23, "S 3p": 19, "P 3p": 1, "the rest": 5}, "shares_within_0.3_eV_of_the_conduction_band_bottom_percent": {"Se 4p": 27, "S 3p": 19, "Ag 4d": 3, "P 3p": 2, "the rest": 49}, "shares_of_the_highest_filled_state_percent": {"Se 4p": 52, "Ag 4d": 23, "S 3p": 20, "P 3p": 1, "the rest": 4}, "shares_of_the_lowest_empty_state_percent": {"Se 4p": 11, "S 3p": 3, "Ag 4d": 3, "the rest": 82}}, "structure": {"cell": {"a": 10.39, "b": 6.723, "c": 6.894, "beta": 126.72}, "sites": [["Rb", "2a", 0, 0, 0], ["Ag", "4c", 0.309, 0.413, 0.3135], ["P", "2b", 0, 0.4192, 0.5], ["Se", "4c", 0.1155, 0.6073, 0.8292], ["S", "4c", 0.1686, 0.2477, 0.5126]], "relaxed_in": "r²SCAN+rVV10", "starting_structure": "a calculated one from the Open Quantum Materials Database"}, "ground_state": {"method": "r²SCAN+rVV10", "program": "our DFT code", "energy_above_hull_meV_per_atom": 8, "magnetic_order": "none"}, "notes_on_the_results": {"notes": ["Part of P 3p lies far down, among the s bands, which pull its lower mark down to −13.9 eV, and can pull its centre too, which comes out at −8.04 eV, so neither is given as a value.", "The highest energy at which Rb 4p holds most of the states is −10.91 eV, and the next band begins 1.00 eV above that.", "The rest of the states lies in shells that aren't named, such as most elements' outer s, or in no orbital, as between the atoms. At the conduction-band bottom it is so large that the named shells are a poor description. Most metals' empty p shells aren't projected on, so their neighbours' counts and shares take in part of that weight.", "The remaining notes are on the crystal's structure and ground state.", "The crystal's relaxation moved far from the starting structure."]}, "run_times": {"this_property": ["Our DFT code, r²SCAN+rVV10 single point with density of states (8 atoms, 5×5×5 k-mesh, 12×12×12 k-mesh for the density of states): 63 s on 16 vCPUs (Intel Xeon)."]}}